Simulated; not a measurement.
{"formula": "Ba2ScNpO6", "space_group": "C2/m", "property": "band gap", "method": {"name": "HSE06, without phonons or spin–orbit coupling", "program": "dft", "known_error": "We have no test on such magnets, and in our tests on four magnetic dioxides of actinides HSE06 missed the measured gap by 0.3 eV on average."}, "notes": ["Spin–orbit coupling, which is left out, splits a partly filled f shell, and may change this gap markedly.", "Coordinates of k are in the reciprocal axes of the conventional cell.", "The remaining notes are on the crystal's structure and ground state.", "A partly filled 5f shell has several states in r²SCAN, and a calculation can end in one that is up to 0.1 eV per atom above the lowest, with another gap and another ranking of the magnetic orders. An order of the 5f electrons can distort a crystal far more here than it really does: in our tests it strained a cubic one by 3.5%.", "The ground state's moments on neptunium are the spins alone, without the orbital moments that spin–orbit coupling brings. The real moments on neptunium, and their order, may be quite different, or they may vanish.", "r²SCAN puts the filled 5f levels of neptunium too high and the empty ones too low, so the real gap may be much wider than r²SCAN's, as it was by 1.5 to 2 eV in our tests of three dioxides.", "r²SCAN can choose the wrong magnetic order, or give one to a crystal that really has none."], "caution": "The crystal's structure or ground state is in some doubt; see the notes after the results.", "values": {"band_gap_eV": 2.77, "gap_type": "direct", "valence_top_at": "zone-boundary point k = (0, 0, 0.5)", "conduction_bottom_at": "zone-boundary point k = (0, 0, 0.5)", "least_direct_gap_eV": 2.77, "band_gap_with_spin_orbit_eV": null}, "structure": {"cell": {"a": 10.355, "b": 5.979, "c": 6.027, "beta": 125.21}, "sites": [["Ba", "4i", 0.2512, 0, 0.7531], ["Sc", "2a", 0, 0, 0], ["Np", "2d", 0, 0.5, 0.5], ["O", "4i", 0.2489, 0, 0.2856], ["O", "8j", 0.0204, 0.2494, 0.7726]], "relaxed_in": "r²SCAN", "starting_structure": "a calculated one from the Alexandria database"}, "ground_state": {"method": "r²SCAN", "program": "dft", "energy_above_hull_meV_per_atom": 0, "band_gap_eV": 0.83, "band_gap_with_spin_orbit_eV": 0.73, "magnetic_order": "ferromagnetic", "kind_of_order_is_decided_in_this_method": false}, "notes_on_the_results": {"notes": ["Both edges belong to the majority spin.", "HSE06 with spin–orbit coupling isn't set up here for magnets. The change that the coupling makes in r²SCAN would leave a gap of 2.67 eV, but what it does to this partly filled shell there needn't hold in HSE06.", "The remaining notes are on the crystal's structure and ground state.", "The crystal's relaxation began in space group I4/m with 10 atoms in the primitive cell, and didn't keep that symmetry.", "The magnetic order is undecided, since the lowest states are too close to rank with confidence.", "The gap depends on the order: in r²SCAN and on the same k-points, another state, with opposed spins and no net moment, has a gap that is 0.17 eV wider."]}, "run_times": {"this_property": ["HSE06 single point with band energies, 2 runs (10 atoms, 48 k-points, bands at 4 k-points, spin-polarised): 5.2 to 14 min each on 16 vCPUs (Intel Xeon).", "PBEsol+U single point, 2 runs (10 atoms, 3×3×3 k-mesh, spin-polarised): 20 to 35 s each on 4 vCPUs (Intel Xeon).", "PBEsol+U search for the lowest filling of the orbitals (10 atoms, 3×3×3 k-mesh, spin-polarised, light settings): 90 s on 4 vCPUs (Intel Xeon).", "Together these used 5.3 vCPU-hours."]}}